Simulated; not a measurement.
{"material": "amorphous Zn₄₀In₂₈Hf₁₈Ge₁₄ oxide", "nominal_atomic_percent": {"Ge": 5.69, "Hf": 7.32, "In": 11.38, "O": 59.35, "Zn": 16.26}, "how_its_cells_were_made": "The learned potential PET-MAD-S 1.6 cooled 6 melts of about 100 atoms (starting temperature 3000 to 3700 K) at 65 to 81 K/ps, with its pressure corrected to DFT's, to 45% of their starting temperature, and then to 300 K in a few ps. VASP, in r²SCAN+rVV10 without spin, then relaxed each glass's atoms and volume at 0 K. Springs kept the hot anions from pairing. So fast a quench leaves more disorder than a real glass has, and the composition may really crystallise or unmix.", "cell": "Number 6 of 6. One cell's values scatter about the glass's.", "atoms_in_the_cell": {"Ge": 6, "Hf": 7, "In": 10, "O": 57, "Zn": 16}, "structure": {"method": "A learned potential's quench, last relaxed in r²SCAN+rVV10 by our DFT code.", "cubic_cell_side_angstrom": 10.708, "positions_angstrom": {"Ge": [[6.19, 6.01, 6.42], [2.45, 10.06, 8.25], [3.88, 1.11, 1.08], [1.55, 5.23, 10.16], [3.79, 5.98, 4.6], [4.93, 7.95, 0.63]], "Hf": [[0.61, 9.95, 5.26], [1.24, 5.58, 6.93], [9.5, 3.55, 9.45], [6.44, 3.33, 8.48], [5.6, 3.29, 3.33], [6.66, 9.18, 5.63], [6.93, 5.1, 0.28]], "In": [[9.28, 9.08, 2.94], [5.7, 10.59, 8.95], [2.83, 1.32, 4.35], [9.71, 4.04, 2.4], [8.94, 6.43, 8.1], [7.98, 1.34, 0.81], [2.48, 4.09, 2.15], [8.0, 8.88, 0.03], [8.74, 0.64, 7.94], [3.68, 8.92, 3.11]], "O": [[7.88, 0.14, 9.81], [7.81, 6.98, 0.98], [4.49, 10.69, 2.29], [2.96, 5.16, 0.48], [0.51, 5.42, 5.01], [8.32, 2.71, 7.78], [7.76, 5.05, 9.02], [2.9, 7.0, 3.49], [10.39, 4.88, 8.2], [5.91, 9.12, 10.48], [2.45, 5.54, 8.64], [1.22, 9.38, 9.31], [7.12, 0.27, 4.74], [2.11, 10.15, 3.77], [5.37, 6.5, 10.48], [9.5, 3.03, 4.3], [8.7, 5.67, 3.53], [6.63, 3.39, 5.05], [10.24, 8.53, 1.18], [3.23, 8.44, 0.9], [0.81, 3.64, 10.3], [9.09, 4.75, 0.52], [10.43, 1.73, 8.88], [10.54, 7.19, 6.89], [7.62, 2.96, 10.3], [1.57, 3.66, 6.6], [5.46, 4.79, 7.39], [9.85, 2.1, 1.38], [5.98, 7.65, 6.96], [4.08, 2.65, 1.94], [5.56, 6.14, 4.73], [0.05, 8.2, 4.21], [7.96, 5.85, 6.26], [6.36, 4.78, 2.19], [5.45, 7.88, 2.33], [4.85, 1.12, 10.4], [7.05, 10.16, 7.31], [4.06, 9.38, 8.28], [2.09, 0.92, 0.95], [4.72, 1.76, 4.51], [4.77, 9.16, 5.01], [10.1, 0.16, 3.69], [3.72, 4.4, 3.88], [5.43, 4.01, 10.04], [1.18, 1.18, 5.64], [0.58, 6.67, 10.28], [7.91, 8.2, 4.37], [2.04, 9.35, 6.65], [1.5, 2.61, 3.27], [8.93, 8.22, 9.02], [9.97, 10.16, 6.76], [7.0, 1.97, 2.58], [5.62, 1.69, 7.74], [2.42, 1.07, 8.51], [3.12, 6.44, 6.16], [0.68, 5.27, 2.14], [7.81, 10.12, 1.83]], "Zn": [[7.02, 6.67, 2.93], [0.62, 3.35, 4.93], [8.56, 1.39, 4.01], [1.13, 2.02, 7.41], [0.55, 1.11, 2.33], [4.19, 5.32, 9.44], [8.26, 4.35, 4.99], [0.97, 6.6, 3.51], [6.27, 0.11, 2.94], [6.05, 1.64, 5.89], [3.9, 8.29, 6.6], [9.81, 6.59, 0.85], [1.36, 8.38, 0.29], [9.49, 6.83, 5.04], [10.54, 8.78, 8.1], [1.27, 1.63, 10.09]]}}, "density": {"method": "The volume that VASP's r²SCAN+rVV10 gave after the learned potential's quench.", "known_error": "It was 4% from the measured density (root mean square) in 45 oxide glasses and dense films.", "g_per_cm3": 6.48}, "thermal_conductivity": {"method": "Calculated by the harmonic theory of Allen and Feldman, in r²SCAN+rVV10 without spin, by our plane-wave PAW DFT code. That relaxed the cell's atoms again at its volume, to 0.003 eV/Å, and found its force constants by perturbation theory, at 500 eV and Γ. They were interpolated to 4×4×4 wavevectors, with the long-ranged forces of the Born charges. A mode's diffusivity sums its couplings to the others by the heat flux, and we gave that sum's delta function a Gaussian's standard deviation of 1 meV, which is four spacings of the lower half of the modes. The modes have Bose–Einstein statistics, and the structure is frozen at every temperature. Anharmonicity, the long free paths of sound waves, any electrons' heat and a film's interfaces are left out.", "known_error": "It usually reads low, and it failed its check on films. For about 55 bulk oxide glasses at room temperature, it gave a median 0.8 of the measured value, and 0.65 to 1.1 for eight in ten. About a quarter of those were measured as diffusivities, which we multiplied by our own heat capacities. For 19 oxide and nitride films the median was 0.8 too, but that range was 0.5 to 1.6, and it predicted the changes between one laboratory's films no better than assuming none. In–Zn and In–Ga–Zn oxides read 0.45 to 0.75, and no oxide of Hf or Zr could be checked. Other temperatures are nearly unchecked, and the cold values can be much lower still, as Si₃N₄'s was at 100 K.", "at_300_k_w_per_m_k": 0.71, "along_x_y_and_z_at_300_k_w_per_m_k": [0.72, 0.732, 0.678], "by_temperature_w_per_m_k": {"100 K": 0.408, "150 K": 0.529, "200 K": 0.612, "250 K": 0.67, "300 K": 0.71, "400 K": 0.76, "500 K": 0.787, "600 K": 0.803}}, "dielectric_response": {"method": "Perturbation theory in r²SCAN+rVV10 by our DFT code, on a shifted 2×2×2 mesh, with the ions' part from the harmonic modes at Γ. One soft mode can dominate that part in a cell.", "known_error": "These weren't themselves checked against measurements. In 356 oxide cells both constants were a median 2% above those of a method in VASP, whose static constant erred by about 25% against measured oxides. That one was 1.6 to 1.8 times too high for five of nine films with much La or Zr, and only 0.4 to 0.6 of the four highest measured constants, those of Nb₂O₅, SrTa₂O₆, LaLuO₃ and a bismuth borate.", "electronic_dielectric_constant": 3.95, "static_dielectric_constant": 13.5, "mean_born_charges_e": {"Ge": 3.33, "Hf": 4.82, "In": 3.23, "O": -2.12, "Zn": 2.17}}, "run_times": ["r²SCAN+rVV10 relaxation, perturbation theory with a field and Allen–Feldman sums in our DFT code (96 atoms): 635 s on 16 vCPUs (AMD EPYC)."]}